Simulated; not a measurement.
{"property": "XPS core-level shifts at a defect", "host": "silicon", "formula": "Si", "space_group": "Fd-3m", "defect": "Ga on a site of Si next to a vacancy of Si", "symbol": "Ga_Si–v_Si(+1)", "charge": 1, "series": ["Core-level shifts of Ga in silicon", "Core-level shifts of the host's atoms around a guest on a site of Si next to a vacancy of Si in silicon"], "method": "Every value is calculated by DFT, and not measured, in the plane-wave PAW program VASP 6.6.1. The cell has 216 sites, on a lattice from r²SCAN in our DFT code, with one mean-value k-point, a cutoff of 410 eV, a finer grid for the density than usual and the PAW files Ga_d_GW and Si_GW. The start is the lowest state of this charge in an earlier search of many sites, shapes and spins, in r²SCAN and HSE06. Its relaxation is in the meta-GGA r²SCAN, as a closed shell. That state's bonds, charges and core levels are used to choose at most three atoms, within 5.5 Å of the defect. On that structure, r²SCAN, the screened hybrid HSE06 and the GGA PBEsol give each one's binding energy as the difference of two total energies (ΔSCF), without and with a whole core hole. Its electron leaves the cell, the valence electrons relax, and the atoms and the other core electrons are held. The hole has no spin, and there is no spin–orbit coupling. Such an energy holds a constant of the PAW file, so only its shift is given, from a reference in the same supercell. Our own code aligns each cell with the perfect one by its far atoms' core levels, and takes out the potential of a charged defect's images, as Kumagai and Oba's point charges (Phys. Rev. B 89, 195205) in the crystal's calculated static permittivity. The warm-ups start from neutral atoms' density, which in a charged cell draws a harmless warning from VASP's mixer (BRMIX).", "definitions": "A positive shift is to a higher binding energy. It's that between two peaks of one sample, with one Fermi level, in the limit of few defects. A defect that moves the Fermi level also moves all the peaks together, which isn't counted. A charged defect's own potential is counted, with no screening by free carriers or by a nearby defect of the other sign. The initial-state part is from the Kohn–Sham core level in the ground state, and the screening part is the rest, which is negative where the electrons screen the hole better than at the reference. The final state is the one that an SCF with a closed shell reached, and there are no satellites, widths or intensities. Few atoms lie beside a dilute defect, so a shift doesn't show that its peak could be seen. A small v is a vacancy.", "lab_check": "This method missed its lab check, whose mark was a mean miss of 25%. On 36 shifts of a host's atom with one or two known bonds changed, r²SCAN's mean miss was 0.63 eV, or 56% of the measured shifts' mean size (59% in HSE06 and 52% in PBEsol). Of the 34 that were measured at 0.3 eV or more, it gave 33 the right sign and 1 almost no shift, but it gave the smaller shift of Si–H in silicon the wrong sign. All are lines of O, C, Si, Ge or As, so no metal's line was checked, and none was measured at a lone defect in a bulk crystal. They are of the same bond at a surface, at an interface or in a film, where its strain, screening and charge differ. Our shift was too large in 13 of the 14 where our defect was charged (mostly O–H), and too small in 15 of the 22 where it was neutral. On 6 shifts between two forms of a guest, mostly in heavily doped or implanted samples, r²SCAN's mean miss was 2.55 eV (89%), with every sign right. Most of that miss is from two shifts in SiO₂ between forms of opposite charge, which it made about 2.5 times too large.", "known_error": "In our tests in r²SCAN, a cell about twice as large moved 35 shifts at 16 charged defects by a mean 0.02 eV (1.5% of their mean size) and at most 0.08, and 12 shifts at 6 neutral ones by a mean 0.04 eV (6%) and at most 0.15, at a deep defect in silicon. A cutoff of 600 eV with harder PAW files for the light elements moved 20 shifts by a mean 0.01 eV (0.7%). Like atoms' core levels in the perfect cells differ by up to 0.04 eV, and mostly by under 0.01, so a shift of under 0.1 eV means little. Searching 61 defects again, with three times the random moves, found a lower state at 7 of their 183 stable charges (4%).", "notes": ["With one k-point, atoms that should be alike beside a deep defect in silicon can differ in their places and shifts, and the most shifted of them is the one given. ", "In our tests on a few gas molecules, the frozen core of this PAW file for Si made Si 2p shifts about 10% larger than all-electron ΔSCF's in PySCF with bonds to F or Cl, and about 20% with bonds to O."], "lines": [{"line": "Ga 2p", "atom": "Ga1", "which": "the defect's own Ga", "neighbours_in_r²SCAN": "3 Si at 2.37 Å", "against": "the line of Ga_Si(-1) in the same crystal", "shift_eV": {"r²SCAN": 1.37, "HSE06": 1.46, "PBEsol": 1.22}, "agreement_between_methods": "The three methods agree on the sign. They span 0.24 eV, or 18% of their mean size.", "parts_in_r²SCAN_eV": {"initial_state": 1.3, "screening": 0.07}, "alignment_and_images_included_in_r²SCAN_eV": 0.35, "reference_sites_in_r²SCAN": [{"neighbours": "4 Si at 2.38 Å"}]}, {"line": "Si 2p", "atom": "Si6", "which": "the Si whose bonds the defect changes most, or one of several such, which is on or near a site of its own, 2.4 Å from the nearest part of the defect", "neighbours_in_r²SCAN": "3 Si at 2.34 to 2.37 Å and 1 Ga at 2.37 Å", "against": "the line of Si in the perfect crystal", "shift_eV": {"r²SCAN": -0.07, "HSE06": -0.08, "PBEsol": -0.06}, "agreement_between_methods": "The three methods agree that it's within 0.1 eV of zero. They span 0.02 eV.", "parts_in_r²SCAN_eV": {"initial_state": -0.01, "screening": -0.06}, "alignment_and_images_included_in_r²SCAN_eV": 0.12, "reference_sites_in_r²SCAN": [{"neighbours": "4 Si at 2.36 Å"}]}, {"line": "Si 2p", "atom": "Si3", "which": "of the Si at and around the defect, the one with the largest initial-state shift, which is on or near a site of its own, 2.3 Å from the nearest part of the defect", "neighbours_in_r²SCAN": "3 Si at 2.35 to 2.36 Å", "against": "the line of Si in the perfect crystal", "no_value": {"r²SCAN": "With the core hole, the far atoms feel about half of the usual charge or less, by a rough test of ours. So unless a filled defect level is only polarised, the valence band may have given the defect much of an electron, leaving a hole spread over the cell, whose energy this cell can't give."}}], "structure_in_r²SCAN": {"shape": "One Ga lies on a 4-fold site of Si, with 3 Si at 2.37 Å. A 4-fold site of Si is empty, 2.57 Å from the Ga.", "largest_force_eV_per_Å": 0.03, "triplet_above_the_closed_shell_at_this_structure_and_k_point_eV": 0.52, "nearest_and_most_shifted_atoms": {"columns": "atom, x, y and z (Å from the defect's middle), and initial-state shift (eV; Ga 2p and Si 2p) from its own site in the perfect crystal, or for one of the defect's own atoms from its reference", "rows": ["Ga1 -0.743 -0.743 0.743 +1.30", "Si2 2.076 2.079 0.566 +0.74", "Si3 -0.570 2.083 -2.079 +0.74", "Si4 2.084 -0.573 -2.083 +0.73", "Si5 -2.003 -2.002 -0.822 -0.01", "Si6 0.822 -2.003 2.003 -0.01", "Si7 -2.003 0.822 2.003 -0.01", "Si8 -3.339 -3.338 0.611 +0.18", "Si9 -0.610 -3.338 3.339 +0.18", "Si10 -3.339 -0.610 3.339 +0.18", "Si11 3.430 0.720 1.948 +0.32", "Si12 -1.949 0.720 -3.431 +0.33", "Si13 0.719 3.433 1.949 +0.32", "Si14 0.719 -1.951 -3.433 +0.32", "Si15 -1.951 3.435 -0.718 +0.32", "Si16 3.434 -1.951 -0.718 +0.32"]}, "references": {"Ga_Si(-1)": "One Ga lies on a 4-fold site of Si, with 4 Si at 2.38 Å."}, "primitive_cell_Å": ["0.0000 2.7221 -2.7221", "-2.7221 -2.7221 0.0000", "0.0000 2.7221 2.7221"], "supercell_matrix": [[-3, -6, -3], [-3, 0, 3], [-3, 0, -3]], "nearest_image_Å": 16.3}, "run_times": ["r²SCAN relaxation in VASP, with core levels and a triplet's single point, 2 runs (215 to 216 atoms): 1,546 to 1,550 s each on 16 vCPUs (AMD EPYC).", "r²SCAN relaxation of the perfect cell in VASP, with core levels (216 atoms): 643 s on 16 vCPUs (AMD EPYC).", "r²SCAN single point in VASP, and its Bader charges in critic2 (216 atoms): 1,472 s on 16 vCPUs (AMD EPYC).", "r²SCAN single points without a core hole and with each, in VASP, from a semilocal warm-up, 3 runs (215 to 216 atoms): 589 to 2,173 s each on 16 vCPUs (AMD EPYC, Intel Xeon).", "HSE06 single point without a core hole, in VASP, from a semilocal warm-up, 3 runs (215 to 216 atoms): 1,165 to 1,499 s each on 16 vCPUs (AMD EPYC, Intel Xeon).", "HSE06 single point with a core hole, in VASP, from a semilocal warm-up, 4 runs (215 to 216 atoms): 1,280 to 2,173 s each on 16 vCPUs (AMD EPYC, Intel Xeon).", "PBEsol single points without a core hole and with each, in VASP, from a semilocal warm-up, 3 runs (215 to 216 atoms): 281 to 808 s each on 16 vCPUs (AMD EPYC, Intel Xeon).", "PBEsol single point without a core hole, in VASP, from a semilocal warm-up (216 atoms): 143 s on 16 vCPUs (Intel Xeon)."]}